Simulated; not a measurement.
{"formula": "Ag2O3", "space_group": "Fdd2", "property": "surface energy and band edges", "of": {"face": "(1 0 0)", "terminations": ["half a plane of O, with O at 0.18 Å and Ag at 1.23 Å beneath it as cut", "half a plane of O, with O at 0.18 Å and Ag at 1.23 Å beneath it as cut"]}, "method": {"name": "r²SCAN on a slab, with HSE06 for the band edges that are marked so", "program": "dft", "known_error": "We haven't tested such a face's values against measurement."}, "notes": ["The cut leaves half of one plane on each side, and a face that ends in a whole plane can have very different values.", "The slab's two sides end in the same planes, but their atoms may lie differently, so its energy and stress are their means, and any pair of numbers has one for each.", "The slab is bare and stoichiometric. A learned potential (PET-OMat) chose its cut and starting positions, from which r²SCAN relaxed it, with its middle held. A reconstruction may have been missed.", "The remaining notes are on the crystal's structure and ground state.", "In our tests on oxides and fluorides of Cu or Ag that is beyond divalent, the gap in r²SCAN was typically 45 to 65% narrower than HSE06's, which may itself be too wide."], "caution": "Some of these results are doubtful; see the notes after them.", "values": {"mean_surface_energy_J_per_m2": 1.15, "ionisation_energy_eV": null, "electron_affinity_eV": null, "mean_tensile_surface_stress_averaged_over_directions_N_per_m": 0.4, "outer_atoms_move_out_from_slab_middle_A": [{"O": -0.32}, {"O": -0.12}]}, "structure": {"cell": {"a": 10.497, "b": 12.904, "c": 3.694}, "sites": [["Ag", "16b", 0.1175, 0.2035, 0], ["O", "8a", 0, 0, 0.0864], ["O", "16b", 0.0173, 0.3323, 0.1198]], "relaxed_in": "r²SCAN", "starting_structure": "a measured one from the Crystallography Open Database", "slab": {"atoms": 80, "thickness_A": 21.0, "surface_cell": {"a": 6.71, "b": 7.39, "gamma": 74.0}}}, "ground_state": {"method": "r²SCAN", "program": "dft", "energy_above_hull_meV_per_atom": 86, "magnetic_order": "none"}, "notes_on_the_results": {"notes": ["Once relaxed, the slab seems to have an electric field inside, which tilts its levels from one face to the other. So its levels are unreliable, and aren't given as values.", "Relaxing forms new Ag–O bonds of 1.96 Å in place of severed ones.", "It moves O atoms by up to 2.7 Å, so the values are of a face that has rearranged, and may no longer end as it was cut.", "The slab has a gap of at most 0.2 eV, because its faces have states of their own or charge passes between them. Moments or a larger reconstruction could widen the gap and lower the energy.", "The cut breaks 12.6 Ag–O (1.96 to 2.05 Å) bonds per nm², besides 8.4 Ag–O (2.73 Å) contacts, for the two new faces together."]}, "run_times": {"this_property": ["The learned potential PET-OMat, first guess at the structure, which DFT may not use (10 atoms): 11 s on 4 vCPUs (AMD EPYC).", "The learned potential PET-OMat, screening and relaxations of candidate slabs, 3 runs (at most 128 atoms): from 76 s (1 face) to 6.5 min (13 faces) on 16 vCPUs (AMD EPYC), summing to 10 min.", "r²SCAN single point, 19 runs: from 19 s (20 atoms, 140 k-points) to 32 min (80 atoms, 72 k-points, cell with vacuum) on 16 vCPUs, summing to 2.3 h.", "r²SCAN single point, 5 runs: from 41 s (10 atoms, 288 k-points) to 2.4 min (20 atoms, 48 k-points, cell with vacuum) on 4 vCPUs, summing to 6.7 min.", "r²SCAN single point (120 atoms, 45 k-points, cell with vacuum): 14 min on 32 vCPUs (AMD EPYC).", "r²SCAN relaxation in a fixed cell, 7 runs (cell with vacuum): from 62 s (20 atoms, 24 k-points, 5 steps) to 54 min (80 atoms, 30 k-points, 10 steps) on 16 vCPUs, summing to 98 min.", "r²SCAN single point with band energies, 3 runs (cell with vacuum): from 98 s (30 atoms, 48 k-points, bands at 46 k-points) to 34 min (80 atoms, 72 k-points, bands at 20 k-points) on 16 vCPUs (AMD EPYC), summing to 40 min.", "r²SCAN single point with band energies (10 atoms, 192 k-points, bands at 1 k-point): 17 s on 4 vCPUs (AMD EPYC).", "HSE06 single point with band energies (10 atoms, 192 k-points, bands at 5 k-points): 2.1 min on 16 vCPUs (AMD EPYC).", "HSE06 single point, 3 runs (cell with vacuum): from 1.8 min (20 atoms, 15 k-points) to 51 min (60 atoms, 9 k-points) on 16 vCPUs (AMD EPYC), summing to 59 min.", "Together these used 100 vCPU-hours.", "These runs were for 6 cuts of its faces together."]}}